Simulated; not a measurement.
{"material": "amorphous MgO on SiGe₃", "family": "amorphous insulators on silicon, germanium and other cubic channels", "design": {"channel": "SiGe3", "host": "Mg", "guest": null, "share": 0.4, "nitrogen": 0}, "what": "band alignment of amorphous MgO and SiGe₃(001), as the mean of 10 stacks", "method": "A stack is periodic, with two abrupt interfaces on SiGe₃(001), and has no native oxide, interlayer, hydrogen or fixed charge. The insulator has just enough extra anions to take the electrons of the faces' cut bonds. The channel is an unstrained, ordered cell of eight atoms, and not a random alloy. The insulator was melted and quenched between the faces by the learned potential PET-MAD, with every mass set to 25 u, under restraints that keep the channel whole, its back bonds free of anions, the anions apart and the film unpolarised. Then r²SCAN relaxed it for up to about eight steps at one k-point, with the channel's inner planes held, and lined up the two sides by the potentials at their atoms. The insulator's edges are medians over 6 cells of the glass alone, which PET-MAD quenched and r²SCAN relaxed. They are from PBE0 with 1/ε∞ of exact exchange, in one snapshot of PET-MAD's zero-point and 300 K vibrations. The channel's edges are HSE06's at r²SCAN's lattice, with the valence edge raised as spin–orbit coupling raises r²SCAN's. The code is our DFT code, but for the channel's lattice and spin–orbit shift and the glass's ε∞, which are VASP's. The optical permittivity is from r²SCAN in VASP.", "check_against_measurements": {"summary": "This method failed its check, against internal photoemission from one group on 12 channels and photoemission from seven groups on silicon. Between channels, a change in the insulator's conduction edge over the channel's valence edge was 0.68 eV off (root mean square), where 0.5 was allowed and predicting no change gives 0.70. A change of insulator was 0.69 eV off for electrons, against 0.64, and 0.87 for holes, against 0.92. Without silica, both were about twice as far off as predicting no change. Against internal photoemission, the conduction edges of insulators other than silica lay 0.5 eV too low on silicon, on average, and 0.5 eV too high on germanium. Barriers for holes were 0.7 eV too high on average, and Al₂O₃'s and HfO₂'s on silicon 0.9 to 2.3 eV too high. Nine of the alloy channels weren't compared, SiGe among them. The channel's gap, which the barrier for electrons subtracts, is unchecked, as are the density, the permittivity and the bonds.", "properties": {}}, "caveats": ["The potential feels no long-range field, and it sets where the ions near the interface end up, and so the interface's dipole. Melting eight pairs again in r²SCAN moved their mean barriers by up to 0.7 eV, and the standard errors leave that out.", "A stack has a gap if r²SCAN gives it over 0.3 eV at its one k-point. The others are averaged in, and the mean is unsound if they are the majority.", "By our own rule, a cell is partly crystallised if its cations' strongest Bragg peak is over half a perfect crystal's. Glassy ones have 0.15 to 0.4 of it, and some lie between.", "The hybrid's gaps of these glasses can miss those of real films by about 2 eV either way. Silica's is 9.9 eV against a measured 8.9 (Afanas'ev and Stesmans, 2000)."], "percent_of_stacks_with_a_gap": 100.0, "channel_gap_ev": 0.817, "values": {"electron_barrier_ev": 1.862, "hole_barrier_ev": 2.981, "insulator_gap_ev": 5.66, "density_g_cm3": 2.906, "optical_permittivity": 2.899}, "standard_errors_of_sampling": {"electron_barrier_ev": 0.133, "hole_barrier_ev": 0.126, "insulator_gap_ev": 0.04, "density_g_cm3": 0.02, "optical_permittivity": 0.012}, "standard_deviation_between_stacks_ev": 0.38, "with_the_glass_edges_from": {"r2scan": {"electron_barrier_ev": 1.263, "hole_barrier_ev": 1.294}, "hse06": {"electron_barrier_ev": 1.39, "hole_barrier_ev": 2.107}, "dielectric_dependent_pbe0_at_rest": {"electron_barrier_ev": 1.981, "hole_barrier_ev": 3.148}}, "partly_crystallised_but_counted_with_the_rest": {"stacks": "0 of 10", "cells_of_the_glass": "0 of 6"}, "definitions": "The barrier for holes is the channel's valence edge less the insulator's, and that for electrons is the insulator's conduction edge less the channel's. By our own rule, the glass's valence edge passes over one filled level for every 20 anions, which in oxides usually puts it 0.2 to 0.7 eV under the highest, and with nitrogen can put it further. Its conduction edge passes over up to as many empty levels that are spread over fewer than ten atoms.", "run_times": ["r²SCAN and HSE06 on the channel's crystal in our DFT code (8 atoms): 227 s on 16 vCPUs (AMD EPYC).", "melt, quench and vibrations of the glass with PET-MAD, 6 runs (132 atoms): 2,167 to 2,276 s each on 4 vCPUs (AMD EPYC).", "r²SCAN relaxation of the glass in our DFT code, 6 runs (132 atoms): 111 to 925 s each on 16 vCPUs (AMD EPYC, Intel Xeon).", "levels of the glass in our DFT code, once with HSE06 and twice with dielectric-dependent PBE0, 6 runs (132 atoms): 323 to 548 s each on 16 vCPUs (AMD EPYC).", "melt and quench of the insulator on the channel with PET-MAD, 10 runs (260 atoms): 792 to 1,871 s each on 16 vCPUs (AMD EPYC, Intel Xeon).", "r²SCAN relaxation of the stack in our DFT code, 10 runs (260 atoms): 180 to 629 s each on 16 vCPUs (AMD EPYC, Intel Xeon)."]}